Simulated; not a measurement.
{"formula": "GaNbO4", "space_group": "P2/c", "property": "Seebeck coefficient against doping and temperature", "of": {"carriers": "electrons"}, "method": {"name": "Boltzmann equation at a constant relaxation time, on HSE06's bands with spin–orbit coupling, as our own script fitted them to its levels and r²SCAN's", "program": "The DFT code and BoltzTraP2 26.3.1", "known_error": "In our only tests with gaps over 1 eV in r²SCAN, on three oxides and TiCoSb, whose gaps reach 2.2 eV, it fell short of all 14 measured coefficients, typically by a third."}, "notes": ["BoltzTraP2 interpolated the bands from 481 k-points that symmetry leaves distinct, and misses further points near the edges by about 2 meV.", "Each mass is that of one parabolic band with as many electrons and the same conductivity or Seebeck coefficient.", "The values without an axis are for grains of all orientations side by side. In so low a symmetry the axes are the conductivity's principal ones, which are found anew at each doping and temperature.", "While one sign of carrier conducts, the coefficient depends on how the relaxation time changes with energy, and not on its length. The second set of values has scattering in proportion to the density of states, which in doped crystals missed measurements by more, nearly always falling short, and sometimes had the wrong sign.", "Doping only moves the Fermi level in the static crystal's bands, which is crude at 10²¹ per cm³. Phonon drag and polarons are left out, and whether the crystal can be so doped or so heated isn't calculated.", "The remaining notes are on the crystal's structure and ground state.", "In a wide-gap oxide of Ti, V, Nb, Ta, Mo or W, the gap in r²SCAN is typically 0 to 15% below the measured edge of absorption, by our tests."], "structure": {"cell": {"a": 4.612, "b": 5.575, "c": 4.95, "beta": 90.89}, "sites": [["Ga", "2e", 0, 0.1657, 0.25], ["Nb", "2f", 0.5, 0.6849, 0.25], ["O", "4g", 0.2287, 0.1135, 0.9224], ["O", "4g", 0.2717, 0.3862, 0.4205]], "relaxed_in": "r²SCAN", "starting_structure": "a calculated one from the Alexandria database"}, "values": {"net_doping_per_cm3": [1e+18, 1e+19, 1e+20, 1e+21], "seebeck_coefficient_microvolt_per_K": {"300 K": [-570, -373, -187, -90], "600 K": [-695, -497, -305, -149], "900 K": [-764, -566, -370, -189]}, "seebeck_coefficient_with_scattering_by_density_of_states_microvolt_per_K": {"300 K": [-509, -313, -128, -13], "600 K": [-602, -404, -211, -60], "900 K": [-668, -470, -275, -104]}, "seebeck_coefficient_by_axis_microvolt_per_K": {"best conducting": {"300 K": [-570, -372, -186, -91], "600 K": [-694, -496, -304, -150], "900 K": [-764, -565, -370, -189]}, "second": {"300 K": [-568, -371, -186, -75], "600 K": [-680, -482, -289, -169], "900 K": [-787, -589, -393, -210]}, "third": {"300 K": [-575, -378, -194, -102], "600 K": [-714, -516, -325, -127], "900 K": [-740, -542, -346, -163]}}, "conductivity_over_relaxation_time_1e18_per_ohm_m_s": {"300 K": [0.027, 0.27, 2.6, 20], "600 K": [0.022, 0.22, 2.2, 19], "900 K": [0.018, 0.18, 1.8, 16]}, "conductivity_over_relaxation_time_by_axis_1e18_per_ohm_m_s": {"best conducting": {"300 K": [0.045, 0.45, 4.3, 34], "600 K": [0.037, 0.37, 3.6, 31], "900 K": [0.03, 0.3, 3.0, 27]}, "second": {"300 K": [0.02, 0.2, 1.9, 14], "600 K": [0.015, 0.15, 1.5, 13], "900 K": [0.013, 0.13, 1.3, 12]}, "third": {"300 K": [0.015, 0.15, 1.5, 14], "600 K": [0.014, 0.14, 1.4, 12], "900 K": [0.012, 0.12, 1.1, 9.6]}}, "fermi_level_above_the_conduction_band_bottom_eV": {"300 K": [-0.11, -0.04, 0.03, 0.15], "600 K": [-0.28, -0.16, -0.04, 0.12], "900 K": [-0.48, -0.31, -0.12, 0.08]}, "conductivity_mass_in_electron_masses": {"300 K": [1.1, 1.1, 1.1, 1.4], "600 K": [1.3, 1.3, 1.3, 1.5], "900 K": [1.5, 1.5, 1.6, 1.7]}, "seebeck_mass_in_electron_masses": {"300 K": [1.8, 1.8, 1.9, 3.2], "600 K": [2.4, 2.4, 2.5, 3.0], "900 K": [2.7, 2.7, 2.7, 2.9]}, "highest_power_factor_over_relaxation_time_1e10_W_per_m_K2_s": {"300 K": 16, "600 K": 42, "900 K": 58}, "doping_at_that_power_factor_per_cm3": {"300 K": 1e+21, "600 K": 1e+21, "900 K": 1e+21}, "seebeck_coefficient_at_that_power_factor_microvolt_per_K": {"300 K": -90, "600 K": -149, "900 K": -189}, "with_a_coefficient_of_at_least_100_microvolt_per_K": {"highest_power_factor_over_relaxation_time_1e10_W_per_m_K2_s": {"300 K": 14}, "doping_at_that_power_factor_per_cm3": {"300 K": 6e+20}, "seebeck_coefficient_at_that_power_factor_microvolt_per_K": {"300 K": -100}}, "gap_of_these_bands_eV": 4.67}, "ground_state": {"method": "r²SCAN", "program": "dft", "energy_above_hull_meV_per_atom": 0, "magnetic_order": "none"}, "notes_on_the_results": {"notes": ["The bands are r²SCAN's, corrected by a fit to HSE06's own levels at 46 k-points. Near the edges the fit misses a point that is left out of it by about 7 meV, on average.", "The bands have a gap of 4.67 eV, against a gap of 3.59 eV in r²SCAN with spin–orbit coupling.", "Within 0.3 eV of their bottom, the conduction bands have minima at a point near k = (0.1, 0, −0.44) (2 valleys), at the zone-boundary point k = (0, 0.5, 0) (one valley, 0.12 eV higher) and at a point near k = (0.27, 0.5, 0.33) (2 valleys, 0.13 eV higher). Here k is in the reciprocal axes of the conventional cell. Valleys with a barrier of under 15 meV between them count as one.", "The highest power factor is sought among the dopings of 10¹⁷ to 10²¹ per cm³ that give the coefficient the carriers' own sign, and leave the Fermi level within 0.5 eV of the gap. At 300, 600 and 900 K it is still rising at one of those limits. At 300 K its coefficient is under 100 μV/K in size, so the carriers' own conduction of heat would leave a poor thermoelectric."]}, "run_times": {"this_property": ["r²SCAN+SOC single point with band energies, 8 runs (12 atoms, 72 k-points): from 8 s (bands at 14 k-points) to 21 s (bands at 103 k-points) on 16 vCPUs (AMD EPYC), summing to 2.1 min.", "Gaussian-process model of a hybrid's correction to the bands, 3 runs: 3 to 5 s each on 4 vCPUs (AMD EPYC), summing to 12 s.", "HSE06+SOC single point with band energies, 2 runs (12 atoms, 36 k-points, light settings): 44 s (bands at 14 k-points) and 52 s (bands at 18 k-points) on 16 vCPUs (AMD EPYC).", "BoltzTraP2, band interpolation and Boltzmann transport (12 atoms, 14 bands, 481 irreducible k-points): 12 s on 4 vCPUs (AMD EPYC).", "BoltzTraP2, band interpolation and search for valleys (12 atoms, 14 bands, 481 irreducible k-points): 7 s on 4 vCPUs (AMD EPYC).", "Together these used 61 vCPU-minutes."]}}